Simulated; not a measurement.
{"formula": "Sr3PuN4", "space_group": "Fmm2", "property": "Bader charges", "method": {"name": "r²SCAN, with Bader's analysis of the density", "program": "our DFT code", "known_error": "In our tests on over 100 crystals, our DFT code's and VASP's mean charges of an element differed by 0.01 e in the median, and by about 0.3 e at most, in perchlorates, where our DFT code's match a calculation with all the electrons."}, "notes": ["Sites are numbered by element in the order of the structure's list, and are given only where an element's atoms differ by 0.05 e or more.", "A Bader charge is not an oxidation state: in a salt it's usually smaller, and in an alloy it also counts how the atoms share the space.", "Our own script averages the atoms' charges, and gives any maximum of the density on a bond between two like atoms of a non-metal or metalloid to those atoms.", "The values leave out spin–orbit coupling.", "The remaining notes are on the crystal's structure and ground state.", "A partly filled 5f shell has several states in r²SCAN, and a calculation can end in one that is up to 0.1 eV per atom above the lowest, with another gap and another ranking of the magnetic orders.", "r²SCAN puts the filled 5f levels of plutonium too high and the empty ones too low, so the real gap may be much wider than r²SCAN's.", "With spin–orbit coupling a gap in r²SCAN is usually too narrow, so it needn't be nearer the real one than the gap without.", "r²SCAN can choose the wrong magnetic order, or give one to a crystal that really has none."], "caution": "The crystal's structure or ground state is in some doubt; see the notes after the results.", "structure": {"cell": {"a": 7.369, "b": 10.206, "c": 7.447}, "sites": [["Sr", "4a", 0, 0, 0], ["Sr", "8b", 0.25, 0.25, 0.2448], ["Pu", "4a", 0, 0, 0.481], ["N", "8c", 0, 0.1927, 0.4957], ["N", "8d", 0.2216, 0, 0.2856]], "relaxed_in": "r²SCAN", "starting_structure": "a calculated one, made by putting other elements into a structure from the Materials Project or the Crystallography Open Database and relaxing it with the learned potential PET-OMat"}, "values": {"mean_charges_e": {"Sr": 1.45, "Pu": 2.02, "N": -1.6}, "charges_of_unlike_sites_e": {"N1": -1.51, "N2": -1.68}, "mean_basin_volumes_Å3": {"Sr": 17.7, "Pu": 17.5, "N": 17.4}}, "ground_state": {"method": "r²SCAN", "program": "our DFT code", "energy_above_hull_meV_per_atom": 3, "magnetic_order": "ferromagnetic"}, "notes_on_the_results": {"notes": ["The remaining notes are on the crystal's structure and ground state.", "The ground state's moments on plutonium are the spins alone, without the orbital moments that spin–orbit coupling brings. The real moments on plutonium, and their order, may be quite different, or they may vanish."]}, "run_times": {"this_property": ["Our DFT code, r²SCAN single point with Bader charges (8 atoms, 8×8×8 k-mesh, spin-polarised): 11 s on 16 vCPUs (AMD EPYC)."]}}